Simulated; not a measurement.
{"material": "Hf0.5Zr0.5O2 with Ti on 12.5% of the cation sites, stress-free", "series": ["Hf0.5Zr0.5O2 with 4 X on cation sites, in a cell of 32 formula units, stress-free: the element X changes", "Hf0.5Zr0.5O2 with n Ti on cation sites, in a cell of 32 formula units, stress-free: the number n changes", "Fluorite oxides with 4 Ti on cation sites, in a cell of 32 formula units, stress-free: the host changes"], "method": "Plane-wave PAW DFT in our DFT code, with static nuclei, in a neutral periodic cell of 32 formula units, Hf14Zr14Ti4O64. Structures were searched with the learned potential PET-MAD, which also proposed the steps, and relaxed on r²SCAN+rVV10's forces at the k-point (¼, ¼, ¼). Values in r²SCAN, PBEsol and LDA are each relaxed again in that functional, on its own lattice, and HSE06's are single points on the r²SCAN+rVV10 structures. Energies, gaps and charges are taken on four k-points that include Γ, after a search for lower electronic states, which also tries spin in the main method, and in the others if the gap is narrow. A gap is between the last filled and the first empty level there, a defect's included. The smooth cutoff is centred at 570 eV, or 510 eV in HSE06. The cell's edges are free and its angles held. The polar phase's long axis is a, its polar and spacer layers alternate along b, and its polar axis is c. Space groups are those of the pure oxides. The starting state was tested for a plateau by relaxing its atoms further, towards 0.001 eV/Å, and then its cell if they moved, and any fall of over 0.5 meV per formula unit was kept. The reversed states and any minimum on a route weren't tested so. The cations are in one fixed quasi-random arrangement. Coordinations are Hoppe's effective ones, with their weighted bond lengths. The dopants' and vacancies' sites aren't searched again in the reversed state, so it can differ in energy. Uniform reversal is a climbing elastic band on which the rows of anions along c are held in step, as is the ions' net shift along a and b. The atoms are otherwise free. A barrier is its top over the starting state. That top wasn't tested for a second unstable direction, so a lower way may lie beside it. The polarisation is half the charge that a reversal moves along c, by Berry phases. Those phases, and the images' and the reversed state's energies, are at (¼, ¼, ¼). The steepest slope is the field along c at which the band's own path would run downhill throughout. Nothing is relaxed in a field, so it only estimates the intrinsic coercive field. Real films switch by nuclei and moving walls, at lower fields. The free path holds no atoms, and its barrier depends on the cell's size. It was searched with PET-MAD, on which its way between the saddles rests. The other methods have only the saddle that is highest in the main one.", "known_errors": ["The checks against measurements give mean differences, for r²SCAN+rVV10 unless another method is named. Our marks were set beforehand. A value's is in brackets, and changes between compositions or stresses have to be within 50% of their size, with 80% going the right way.", "The polarisation by the tetragonal route, against spontaneous ones inferred from Y-doped HfO2 films: 12% off on 3 values (mark 20%). This met our marks.", "That polarisation, against √3 times the remanent one of (111) HfO2 films with Ce, Y or Zr: 2.1 times as large on 5 values (mark 20%); the changes are 46% off; 2 of 2 go the right way. This missed our marks. A remanent value counts only the part of a film that is polar and switches.", "The steepest slope of a uniform reversal's energy against its polarisation, on the route where it's least, against the coercive fields along c of (111) HfO2 films with Ce, Y or Zr: 7.7 times as large on 5 values (mark 50%). This missed our marks. Films switch by nuclei and moving walls.", "Barriers have no measured values. Other dopants weren't checked, nor the effects of vacancies or strain.", "VASP's r²SCAN+rVV10 differs by 4% on 22 barriers (of 74 meV per formula unit on average).", "In undoped crystals, on 24 barriers (of 106 meV per formula unit on average), the differences from the RPA are 5% for r²SCAN+rVV10, 7% for r²SCAN, 5% for PBEsol, 9% for LDA and 12% for HSE06.", "The free path is searched twice, the second time harder, and the lower sound one is kept. ", "Our DFT code warns that the Berry phases' mesh is coarse, but 2×2×4 k-points changed 15 polarisations by 0.3% at most.", "Another quasi-random arrangement of the dopants changed 48 uniform barriers by 11% on average, and 37 meV per formula unit at most."], "doubts": ["Some of these results are doubtful; see the notes after them."], "starting_state": {"r²SCAN+rVV10": {"a_b_c_A": [5.236, 4.996, 5.036], "volume_per_cation_site_A3": 32.93, "by_element": {"Ti": {"coordination": 6.0, "bond_A": 2.012, "bader_charge_e": 2.36}, "Hf": {"coordination": 6.7, "bond_A": 2.126, "bader_charge_e": 2.73}, "Zr": {"coordination": 6.7, "bond_A": 2.14, "bader_charge_e": 2.69}, "O": {"coordination": 3.3, "bond_A": 2.114, "bader_charge_e": -1.33}}, "mean_anion_shifts_from_fluorite_A": {"tetragonal_along_a": 0.366, "polar_along_c": 0.276, "antipolar_along_c": 0.281}}, "gap_eV": {"r²SCAN+rVV10": 3.33, "HSE06": 4.6}}, "uniform_reversal": {"by the tetragonal structure": {"motion": "The threefold oxygens go back through their fluorite sites, and the same layers end polar.", "barrier_meV_per_formula_unit": {"r²SCAN+rVV10": 51.4, "r²SCAN": 46.7, "PBEsol": 50.3, "LDA": 56.2, "HSE06": 43.6}, "polarisation_uC_per_cm2": {"r²SCAN+rVV10": 53.6, "r²SCAN": 49.4, "PBEsol": 54.5, "LDA": 58.2}, "steepest_slope_as_a_field_there_and_back_MV_per_cm": {"r²SCAN+rVV10": [8.0, 12.9], "r²SCAN": [10.2, 8.0], "PBEsol": [8.7, 12.5], "LDA": [10.1, 14.7]}, "reversed_state's_energy_meV_per_formula_unit": {"r²SCAN+rVV10": 3.4, "r²SCAN": 4.6, "PBEsol": 2.7, "LDA": 2.3}, "r²SCAN+rVV10": {"tetragonal_minimum": "a distorted one, in which only 68% of the Hf and Zr that could have eight bonds keep them", "anions'_mean_travel_against_the_cations_A": 0.56, "effective_charge_of_an_anion_over_that_travel_e": -1.97, "images": {"charge_switched_uC_per_cm2": [0.0, 8.6, 17.5, 26.4, 35.5, 45.3, 54.0, 62.5, 70.4, 77.3, 88.5, 98.3, 107.1], "energy_meV_per_formula_unit": [0.0, 7.1, 21.4, 33.0, 36.9, 31.4, 25.5, 33.6, 46.0, 51.5, 39.5, 14.6, 3.4], "largest_force_left_eV_per_A": 0.04}}, "top": {"r²SCAN+rVV10": {"a_b_c_A": [5.238, 5.041, 5.042], "volume_per_cation_site_A3": 33.29, "by_element": {"Ti": {"coordination": 4.6, "bond_A": 1.926, "bader_charge_e": 2.34}, "Hf": {"coordination": 6.3, "bond_A": 2.116, "bader_charge_e": 2.73}, "Zr": {"coordination": 6.2, "bond_A": 2.128, "bader_charge_e": 2.69}, "O": {"coordination": 3.0, "bond_A": 2.092, "bader_charge_e": -1.33}}, "mean_anion_shifts_from_fluorite_A": {"tetragonal_along_a": 0.344, "polar_along_c": -0.127, "antipolar_along_c": -0.103}}, "gap_eV": {"r²SCAN+rVV10": 3.41, "HSE06": 4.67}}}, "with the layers changing roles": {"motion": "The spacer layers turn polar as the polar ones turn into spacers. Halfway is the Pbcn structure, or the tetragonal one where the antipolar shift vanishes.", "barrier_meV_per_formula_unit": {"r²SCAN+rVV10": 55.5, "r²SCAN": 29.5, "PBEsol": 58.5, "LDA": 103.5, "HSE06": 15.4}, "HSE06_along_the_band": {"about": "The r²SCAN+rVV10 top is image 4, where the start is 0. HSE06 was run on each inner image whose r²SCAN+rVV10 energy over the start is positive and exceeds 80% of HSE06's at that top, and its highest counts as its top. Its own path wasn't relaxed.", "energy_by_image_meV_per_formula_unit": {"1": -0.6, "2": 9.5, "3": 15.4, "4": 10.2, "5": -9.4, "6": -23.3, "7": -11.8, "8": 5.7, "9": 11.5, "10": 6.4, "11": -2.6}}, "another_way": "In r²SCAN+rVV10 this band keeps an antipolar shift halfway, as the Pbcn structure does. A second band to the same state, begun by the tetragonal structure, has a barrier of 49.4 meV per formula unit. So this route's other values aren't for the lowest way to that state.", "polarisation_uC_per_cm2": {"r²SCAN+rVV10": 52.4, "r²SCAN": 45.5, "PBEsol": 53.5, "LDA": 57.9}, "steepest_slope_as_a_field_there_and_back_MV_per_cm": {"r²SCAN+rVV10": [10.2, 10.3], "r²SCAN": [7.0, 11.0], "PBEsol": [10.5, 10.5], "LDA": [15.3, 15.3]}, "reversed_state's_energy_meV_per_formula_unit": {"r²SCAN+rVV10": 0.1, "r²SCAN": -1.4, "PBEsol": -0.1, "LDA": 0.6}, "antipolar_shift_near_halfway_A": {"r²SCAN+rVV10": 0.38, "r²SCAN": 0.37, "PBEsol": 0.38, "LDA": 0.37}, "r²SCAN+rVV10": {"anions'_mean_travel_against_the_cations_A": 0.549, "effective_charge_of_an_anion_over_that_travel_e": -1.96, "images": {"charge_switched_uC_per_cm2": [0.0, 10.5, 21.9, 32.0, 40.0, 48.5, 53.2, 58.0, 65.7, 73.3, 83.0, 94.1, 104.8], "energy_meV_per_formula_unit": [0.0, 9.4, 31.5, 49.8, 55.6, 49.2, 44.1, 47.7, 52.8, 47.4, 29.4, 8.4, 0.1], "largest_force_left_eV_per_A": 0.05}}, "top": {"r²SCAN+rVV10": {"a_b_c_A": [5.504, 4.972, 5.1], "volume_per_cation_site_A3": 34.9, "by_element": {"Ti": {"coordination": 5.6, "bond_A": 1.965, "bader_charge_e": 2.38}, "Hf": {"coordination": 5.7, "bond_A": 2.08, "bader_charge_e": 2.73}, "Zr": {"coordination": 5.7, "bond_A": 2.096, "bader_charge_e": 2.7}, "O": {"coordination": 2.8, "bond_A": 2.069, "bader_charge_e": -1.34}}, "mean_anion_shifts_from_fluorite_A": {"tetragonal_along_a": 0.494, "polar_along_c": 0.074, "antipolar_along_c": 0.312}}, "gap_eV": {"r²SCAN+rVV10": 3.75, "HSE06": 5.02}}}, "across the cation planes": {"motion": "The threefold oxygens go on through a plane of cations, by the Pbcm structure. That moves charge the opposite way to the other two routes.", "barrier_meV_per_formula_unit": {"r²SCAN+rVV10": 118.4, "r²SCAN": 131.9, "PBEsol": 119.4, "LDA": 115.9, "HSE06": 146.6}, "polarisation_uC_per_cm2": {"r²SCAN+rVV10": 69.6, "r²SCAN": 73.4, "PBEsol": 69.0, "LDA": 67.3}, "steepest_slope_as_a_field_there_and_back_MV_per_cm": {"r²SCAN+rVV10": [13.4, 13.4], "r²SCAN": [13.9, 14.0], "PBEsol": [14.0, 14.0], "LDA": [14.6, 14.6]}, "reversed_state's_energy_meV_per_formula_unit": {"r²SCAN+rVV10": 0.8, "r²SCAN": 1.3, "PBEsol": 0.5, "LDA": 0.3}, "r²SCAN+rVV10": {"anions'_mean_travel_against_the_cations_A": 0.705, "effective_charge_of_an_anion_over_that_travel_e": -2.03, "images": {"charge_switched_uC_per_cm2": [0.0, 9.5, 20.7, 33.5, 50.2, 70.2, 89.7, 106.4, 119.4, 130.2, 139.3], "energy_meV_per_formula_unit": [0.0, 8.0, 33.8, 68.1, 101.7, 118.3, 102.0, 68.0, 33.0, 8.4, 0.8], "largest_force_left_eV_per_A": 0.03}}, "top": {"r²SCAN+rVV10": {"a_b_c_A": [5.24, 4.936, 4.972], "volume_per_cation_site_A3": 32.15, "by_element": {"Ti": {"coordination": 5.5, "bond_A": 1.974, "bader_charge_e": 2.34}, "Hf": {"coordination": 6.4, "bond_A": 2.12, "bader_charge_e": 2.72}, "Zr": {"coordination": 6.2, "bond_A": 2.126, "bader_charge_e": 2.67}, "O": {"coordination": 3.0, "bond_A": 2.087, "bader_charge_e": -1.33}}, "mean_anion_shifts_from_fluorite_A": {"tetragonal_along_a": 0.362, "polar_along_c": 0.623, "antipolar_along_c": 0.623}}, "gap_eV": {"r²SCAN+rVV10": 3.45, "HSE06": 4.66}}}}, "easiest_uniform_route": {"r²SCAN+rVV10": "with the layers changing roles or by the tetragonal structure (within 2 meV)", "r²SCAN": "with the layers changing roles", "note": "r²SCAN+rVV10 counts the second band with the layers changing roles. The other methods have only the first bands."}, "lowest_free_path_found": {"search": "PET-MAD relaxed 14 paths, towards 3 reversed states. The one that was kept, by its r²SCAN+rVV10 top, began as the route with the layers changing roles, taken as a moving front. It has 2 high summits in PET-MAD, of which r²SCAN+rVV10 refined 2. No path began from the second, lower band with the layers changing roles, which might have led to a lower one.", "barrier_meV_per_formula_unit": {"r²SCAN+rVV10": 31.4, "r²SCAN": 23.6, "PBEsol": 32.3, "LDA": 38.3}, "r²SCAN+rVV10": {"barrier_eV_per_cell": 1.0, "barrier_over_the_lowest_uniform_one": 0.64, "rows_of_oxygen_at_the_top": {"under a fifth of the way": 5, "on their way": 8, "over four fifths of the way": 3}}, "top": {"r²SCAN+rVV10": {"a_b_c_A": [5.258, 5.02, 5.06], "volume_per_cation_site_A3": 33.39, "by_element": {"Ti": {"coordination": 5.0, "bond_A": 1.931, "bader_charge_e": 2.35}, "Hf": {"coordination": 6.0, "bond_A": 2.104, "bader_charge_e": 2.73}, "Zr": {"coordination": 6.5, "bond_A": 2.141, "bader_charge_e": 2.7}, "O": {"coordination": 3.0, "bond_A": 2.092, "bader_charge_e": -1.33}}, "mean_anion_shifts_from_fluorite_A": {"tetragonal_along_a": 0.35, "polar_along_c": 0.055, "antipolar_along_c": 0.126}}, "gap_eV": {"r²SCAN+rVV10": 3.63, "HSE06": 4.93}}}, "changes": {"from": "Hf0.5Zr0.5O2, stress-free", "the barrier to uniform reversal by the tetragonal structure, in meV per formula unit": {"r²SCAN+rVV10": -10.8, "r²SCAN": -14.4, "PBEsol": -8.9, "LDA": -0.7, "HSE06": -15.8, "methods_agree_on_the_sign": "too close to tell"}, "the barrier to uniform reversal with the layers changing roles, in meV per formula unit": {"r²SCAN+rVV10": -42.8, "r²SCAN": -40.6, "PBEsol": -38.8, "LDA": -41.2, "HSE06": -38.9, "methods_agree_on_the_sign": "yes"}, "the barrier to uniform reversal across the cation planes, in meV per formula unit": {"r²SCAN+rVV10": -29.8, "r²SCAN": -29.9, "PBEsol": -33.0, "LDA": -32.4, "HSE06": -34.9, "methods_agree_on_the_sign": "yes"}, "the barrier on the lowest free path found, in meV per formula unit": {"methods_agree_on_the_sign": "yes", "note": "The two paths lead to different reversed states, by different routes, which the methods can rank differently."}, "the polarisation that reverses by the tetragonal structure, in μC/cm²": {"r²SCAN+rVV10": -0.2, "r²SCAN": -2.6, "PBEsol": 0.0, "LDA": 1.5, "methods_agree_on_the_sign": "no"}, "the polarisation that reverses across the cation planes, in μC/cm²": {"r²SCAN+rVV10": 2.3, "r²SCAN": 4.9, "PBEsol": 2.0, "LDA": 0.6, "methods_agree_on_the_sign": "yes"}}, "r²SCAN+rVV10_structure_at_the_top_by_the_tetragonal_structure": {"cell_A": [[10.477, 0.0, 0.0], [0.0, 10.082, 0.0], [0.0, 0.0, 10.084]], "fractional_positions": {"Ti": "0.0022 0.0037 0.0297; 0.2622 0.5077 0.2764; 0.4953 0.5027 0.5324; 0.5002 0.7394 0.7668", "Hf": "0.9933 0.0132 0.5238; 0.0100 0.2465 0.7791; 0.9893 0.5068 0.5236; 0.9994 0.7533 0.2723; 0.2458 0.2576 0.5255; 0.2326 0.7502 0.5174; 0.5111 0.2474 0.2857; 0.5023 0.2542 0.7736; 0.4952 0.5081 0.0234; 0.5040 0.7402 0.2840; 0.7622 0.0145 0.7857; 0.7288 0.2471 0.0269; 0.7407 0.2414 0.5288; 0.7390 0.7520 0.0298", "Zr": "0.0051 0.2444 0.2642; 0.9916 0.4995 0.0265; 0.0085 0.7536 0.7812; 0.2637 0.0107 0.2753; 0.2528 0.0013 0.7725; 0.2539 0.2500 0.0295; 0.2506 0.5023 0.7762; 0.2458 0.7408 0.0282; 0.4963 0.9949 0.0210; 0.4896 0.9984 0.5348; 0.7550 0.9964 0.2798; 0.7571 0.4986 0.2731; 0.7597 0.5116 0.7717; 0.7463 0.7498 0.5332", "O": "0.1487 0.1127 0.1443; 0.1063 0.1291 0.3974; 0.1454 0.1236 0.6470; 0.0957 0.1042 0.8994; 0.0892 0.3533 0.1182; 0.1773 0.3810 0.3754; 0.0885 0.3655 0.6250; 0.1636 0.3505 0.8748; 0.1519 0.6131 0.1651; 0.0888 0.6370 0.4108; 0.1471 0.6230 0.6539; 0.1025 0.6162 0.9069; 0.0799 0.8580 0.1098; 0.1580 0.8677 0.3657; 0.0828 0.8662 0.6229; 0.1741 0.8461 0.8658; 0.4019 0.1368 0.1524; 0.3569 0.1376 0.4039; 0.3942 0.1329 0.6546; 0.3493 0.1158 0.9056; 0.3372 0.3972 0.1477; 0.4253 0.3897 0.4008; 0.3447 0.3854 0.6435; 0.4055 0.3714 0.9013; 0.3993 0.6391 0.1447; 0.3420 0.6316 0.3918; 0.4024 0.6322 0.6454; 0.3524 0.6195 0.9002; 0.3341 0.8944 0.1225; 0.4096 0.8857 0.3817; 0.3306 0.8904 0.6225; 0.4229 0.8697 0.8709; 0.6481 0.1156 0.1573; 0.6036 0.1114 0.4101; 0.6432 0.1196 0.6608; 0.5961 0.1338 0.9075; 0.5830 0.3607 0.1305; 0.6775 0.3427 0.3666; 0.5827 0.3637 0.6196; 0.6570 0.3775 0.8807; 0.6465 0.6105 0.1386; 0.5904 0.5958 0.3943; 0.6443 0.6114 0.6378; 0.5962 0.6346 0.8866; 0.5854 0.8571 0.1385; 0.6569 0.8530 0.3845; 0.5813 0.8525 0.6420; 0.6679 0.8903 0.9032; 0.9013 0.1171 0.1387; 0.8546 0.1353 0.3940; 0.8956 0.1424 0.6432; 0.8489 0.1616 0.8891; 0.8394 0.3805 0.1198; 0.9268 0.3989 0.3623; 0.8294 0.3996 0.6103; 0.9209 0.4091 0.8571; 0.8971 0.6254 0.1505; 0.8431 0.6337 0.3979; 0.8974 0.6395 0.6490; 0.8501 0.6496 0.8967; 0.8412 0.8731 0.1455; 0.9085 0.8882 0.3896; 0.8340 0.8966 0.6385; 0.9233 0.9099 0.8868"}}, "notes_on_the_results": {"doubts": ["In r²SCAN the band by the tetragonal structure turns sharply at its highest image, which thus wasn't climbing when the band ended. So that barrier is only that image's height, and may be no saddle's.", "On the free path HSE06 has only a point at the r²SCAN+rVV10 top, and is much lower there. Its own top may lie elsewhere on that path and be higher.", "The free path's top lies at 0.78 eV a cell in PET-MAD and 1.01 in r²SCAN+rVV10, where an atom has moved 0.61 Å from the path. So the search is a poor guide here, and it wasn't tested that this saddle still joins the two states."]}, "run_times": ["tighter r²SCAN+rVV10 relaxations of the phases in our DFT code, 15 runs (96 atoms): 43 to 275 s each on 8 vCPUs (AMD EPYC, Intel Xeon).", "one route's r²SCAN+rVV10 relaxations and elastic bands in our DFT code, with starts and steps from PET-MAD, 4 runs (96 atoms): 797 to 1,443 s each on 4 vCPUs (AMD EPYC).", "a search for paths with PET-MAD, and its r²SCAN+rVV10 saddles in our DFT code (96 atoms): 1,411 s on 8 vCPUs (AMD EPYC).", "a search for paths with PET-MAD, and its r²SCAN+rVV10 saddles in our DFT code (96 atoms): 1,327 s on 16 vCPUs (AMD EPYC).", "r²SCAN+rVV10 single points in our DFT code, with a search for lower electronic states and Bader charges (96 atoms): 1,109 s on 8 vCPUs (AMD EPYC).", "the phases, bands and saddle relaxed again in r²SCAN, in our DFT code, with steps from PET-MAD (96 atoms): 3,096 s on 4 vCPUs (AMD EPYC).", "tighter r²SCAN relaxations of the phases in our DFT code (96 atoms): 454 s on 8 vCPUs (Intel Xeon).", "r²SCAN single points in our DFT code, with a search for lower electronic states (96 atoms): 461 s on 8 vCPUs (AMD EPYC).", "the phases, bands and saddle relaxed again in PBEsol, in our DFT code, with steps from PET-MAD (96 atoms): 1,389 s on 4 vCPUs (AMD EPYC).", "tighter PBEsol relaxations of the phases in our DFT code (96 atoms): 194 s on 8 vCPUs (AMD EPYC).", "PBEsol single points in our DFT code, with a search for lower electronic states (96 atoms): 127 s on 8 vCPUs (AMD EPYC).", "the phases, bands and saddle relaxed again in LDA, in our DFT code, with steps from PET-MAD (96 atoms): 2,442 s on 4 vCPUs (AMD EPYC).", "tighter LDA relaxations of the phases in our DFT code (96 atoms): 1,422 s on 8 vCPUs (Intel Xeon).", "LDA single points in our DFT code, with a search for lower electronic states (96 atoms): 113 s on 8 vCPUs (AMD EPYC).", "HSE06 single points in our DFT code, with a search for lower electronic states (96 atoms): 77 s on one H200.", "r²SCAN+rVV10 single points in our DFT code, with a search for lower electronic states and Berry phases (96 atoms): 1,464 s on 8 vCPUs (AMD EPYC).", "r²SCAN single points in our DFT code, with a search for lower electronic states and Berry phases (96 atoms): 848 s on 16 vCPUs (AMD EPYC).", "PBEsol single points in our DFT code, with a search for lower electronic states and Berry phases (96 atoms): 344 s on 8 vCPUs (AMD EPYC).", "LDA single points in our DFT code, with a search for lower electronic states and Berry phases (96 atoms): 324 s on 8 vCPUs (AMD EPYC).", "r²SCAN+rVV10 single points in our DFT code, with a search for lower electronic states, 2 runs (96 atoms): 196 to 248 s each on 8 vCPUs (AMD EPYC).", "one route's r²SCAN+rVV10 relaxations and elastic bands in our DFT code, with starts and steps from PET-MAD (96 atoms): 1,107 s on 8 vCPUs (Intel Xeon).", "r²SCAN+rVV10 single points in our DFT code, with a search for lower electronic states (96 atoms): 281 s on 16 vCPUs (AMD EPYC).", "HSE06 single points in our DFT code, with a search for lower electronic states (96 atoms): 89 s on one H100."]}